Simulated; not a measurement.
{"material": "amorphous SiO₂/largely crystalline HfO₂ with an oxide layer of 50% Be and 50% V, at 10.9×10¹⁴ cations/cm²", "family": "thinner and thicker dipole layers between amorphous silica and largely crystalline hafnia", "design": {"dopant": "V", "codopant": "Be", "share": 50, "cations": 12}, "added_cations_1e14_per_cm2": {"Be": 5.44, "V": 5.44}, "method": "Learned potentials made this structure. NEP89 quenched the two films, and PET-MAD relaxed them, and then, with every mass set to 25 u, melted the middle of the stack at 5000 K, held it at 3200 K for 4.5 ps, cooled it to 1400 K in 9 ps and then to 100 K, and relaxed it. r²SCAN at 500 eV (PAW, Γ point, dipole correction) then relaxed it for up to 12 steps, towards 0.12 eV/Å. Atoms tagged 0 stayed where the potentials put them, and those tagged 2 moved as one body. The undoped stacks' and crystalline oxides' values were calculated beforehand in the DFT code, with the same PAW files. A threshold shift is the vacuum step of a blank, which is the same stack with a layer of HfO₂, less this stack's. The blank's layer has as many cations as this one. What HSE06 adds to the blank is taken from a blank with eight. No cell was tested for whether bonds still join the silica to the hafnia.", "check_against_measurements": "At this dose the method failed its check. With La, Al and Y, mean shifts from the blank were 0.37 V off, where predicting no shift gives 0.29, though the three came out in the measured order. From the stack with no layer, which wasn't the check's zero, they were 0.20 V off. The measured values were interpolated or scaled from other doses, and the other elements and quantities are unchecked at this one. No measured shift was compared for Be. No measured shift was compared for V.", "limits": "There is no silicon channel, gate metal or fixed charge, and the layer was put at the interface by hand. The potentials have no explicit long-range electrostatics. PET-MAD's energies favour large dipoles more than r²SCAN's do, so it probably exaggerates differences between layers. The slab's free faces can set its gap. The melt's height is fixed by an assumed volume for each oxide, which the added thickness mostly repeats.", "note": "This is one small glass. Its step scatters from glass to glass by 0.6 to 1.2 V, depending on the layer, so only the mean of many is a prediction. A state's shares are as the DFT code divides it among the atoms, and another division would give other shares.", "zero_of_the_shifts": "The blank only adds HfO₂ to HfO₂, which should shift nothing, yet its vacuum step lies 0.41 ± 0.05 V from that of the stack with no layer, for an unknown cause. So the zero of these shifts is unsure by about that much, and those from the blank were mostly more negative than the measured ones. This layer's mean shift is negative from the blank and positive from the stack with no layer, so the calculation doesn't show which way it moves a threshold.", "threshold_shift_of_all_cells_V": {"mean": -0.042, "standard_error": 0.078, "cells": 124, "mean_from_the_stack_with_no_layer": 0.357}, "r2SCAN": {"vacuum_step_hafnia_less_silica_eV": -1.737, "slab_gap_eV": 1.889, "highest_filled_state_shares": {"Si": 0.02, "O": 0.95, "Hf": 0.01, "Be": 0.02, "V": 0.0}, "lowest_empty_state_shares": {"Si": 0.01, "O": 0.25, "Hf": 0.0, "Be": 0.0, "V": 0.73}, "threshold_shift_V": -0.513, "largest_force_left_eV_per_angstrom": 0.101, "dopants": {"Be": {"effective_coordination_number": 3.25, "oxygen_bond_angstrom": 1.589, "share_of_its_oxygens_on_Si": 0.25, "share_of_its_oxygens_on_Hf": 0.31}, "V": {"effective_coordination_number": 4.06, "oxygen_bond_angstrom": 1.746, "share_of_its_oxygens_on_Si": 0.13, "share_of_its_oxygens_on_Hf": 0.52}}, "Si_O_Si_bridges": 43, "oxygens_on_one_Si": 10, "O_O_bonds": 0}, "structure_from_the_learned_potentials": {"cell_angstrom": [10.5, 10.5, 30.0], "elements": "Si O O O O Si Si O O O Si O Si O O Si Si O Si Si O O O O O O O Si O O Si O O O O O O O Si O Si Si O O Si O Si O O O O Si O O O O Si O O O Si O O Si O O Si O O Si Si Si O Hf Hf O O O O O O O O Hf O Hf O O O O O Hf O Hf O Hf O O O O O Hf Hf O O Hf Hf O O O O O Hf Hf O O O O Hf Hf O O O O Hf Hf O O O O Hf Hf O O Hf Hf O Hf Hf O O O Hf O Be V V O O O O O O O O O V O O Be O O Be Be O V Be O O V Be O V O O O O", "tags": "000001011011011100101010101100101100001101100101011011011110000110100100221222121111112221212121122121112212111222111122122112111222222112212211111111111111111111111111111111111", "positions_angstrom": [[2.89, 8.423, 5.837], [7.888, 6.806, 6.185], [8.286, 2.009, 7.164], [9.665, 8.575, 5.689], [4.387, 8.602, 5.262], [2.984, 3.895, 17.522], [6.776, 9.222, 8.719], [4.206, 3.266, 9.936], [8.01, 2.885, 12.903], [8.072, 8.752, 7.855], [0.194, 8.11, 13.601], [10.102, 5.27, 10.707], [1.938, 3.24, 6.904], [7.019, 0.158, 9.306], [8.345, 10.428, 11.337], [9.1, 6.284, 9.907], [1.843, 8.073, 8.378], [3.144, 2.26, 6.425], [9.507, 9.27, 11.169], [1.388, 6.0, 6.379], [6.48, 2.136, 10.584], [4.971, 0.527, 5.672], [1.494, 8.587, 12.682], [1.742, 9.541, 5.48], [7.612, 6.184, 10.538], [8.966, 5.626, 8.374], [9.468, 7.914, 10.158], [6.32, 7.033, 10.971], [0.643, 9.047, 7.837], [0.4, 2.81, 6.6], [0.458, 1.25, 10.147], [2.182, 4.626, 6.141], [3.924, 8.768, 11.779], [7.157, 5.563, 12.912], [7.006, 9.18, 5.427], [5.868, 2.868, 6.116], [1.496, 6.551, 7.91], [10.315, 5.756, 6.082], [2.502, 8.047, 11.564], [6.221, 8.195, 9.84], [8.16, 8.385, 6.26], [6.962, 0.6, 10.854], [1.057, 7.384, 17.539], [10.125, 0.452, 6.209], [8.85, 5.644, 6.75], [2.078, 1.529, 10.13], [0.329, 9.528, 6.299], [2.099, 8.138, 9.981], [4.987, 1.571, 8.176], [10.293, 2.527, 10.922], [2.659, 6.442, 11.953], [9.874, 1.693, 7.181], [0.243, 10.25, 10.732], [5.809, 0.002, 11.786], [2.157, 7.042, 5.402], [8.876, 4.547, 14.778], [5.207, 9.274, 12.63], [1.926, 3.995, 11.064], [6.966, 6.655, 15.196], [5.635, 9.435, 7.592], [4.702, 1.822, 6.583], [6.578, 3.609, 8.478], [3.113, 8.473, 7.454], [0.321, 3.996, 11.458], [7.956, 5.132, 17.019], [1.97, 3.516, 8.489], [2.601, 3.064, 9.907], [10.328, 1.296, 8.666], [8.047, 4.34, 6.286], [5.572, 2.626, 9.31], [7.188, 3.207, 7.008], [5.518, 9.542, 5.978], [3.485, 2.085, 22.91], [10.484, 0.615, 24.304], [7.881, 1.366, 17.701], [6.981, 2.084, 22.915], [5.23, 4.572, 24.68], [5.236, 7.013, 24.731], [4.97, 9.702, 14.13], [5.237, 9.822, 24.677], [0.343, 5.165, 16.085], [6.436, 0.397, 18.801], [8.532, 0.552, 20.474], [1.546, 7.589, 19.547], [1.559, 8.834, 21.093], [0.114, 4.576, 20.577], [10.482, 4.613, 22.723], [10.479, 7.336, 22.918], [10.49, 9.864, 22.719], [1.566, 10.102, 17.273], [1.737, 9.819, 24.674], [3.432, 4.55, 20.642], [3.482, 4.613, 22.725], [6.947, 4.305, 20.483], [10.483, 2.087, 22.917], [6.847, 7.487, 17.051], [3.245, 0.818, 20.042], [3.483, 7.334, 22.921], [8.731, 4.572, 24.679], [10.184, 6.57, 20.126], [6.987, 7.332, 22.912], [2.121, 1.09, 18.334], [10.44, 9.047, 16.975], [8.597, 8.512, 21.021], [1.737, 1.76, 24.727], [3.486, 0.614, 24.302], [5.055, 1.728, 19.4], [8.729, 7.017, 24.738], [1.941, 5.875, 20.566], [4.749, 6.376, 13.674], [8.794, 3.692, 21.057], [3.489, 9.859, 22.72], [6.983, 5.866, 24.307], [8.731, 3.202, 23.206], [6.81, 8.308, 19.134], [1.886, 2.76, 17.278], [3.591, 7.84, 19.282], [10.136, 4.417, 18.611], [6.982, 0.617, 24.306], [8.732, 8.452, 23.203], [5.367, 0.625, 21.118], [1.73, 4.569, 24.679], [8.737, 9.825, 24.671], [7.786, 6.03, 19.819], [5.135, 0.241, 15.934], [1.732, 8.45, 23.203], [6.804, 2.964, 19.022], [1.729, 3.419, 21.061], [8.971, 10.354, 17.281], [5.231, 1.765, 24.733], [5.232, 3.204, 23.205], [5.236, 8.45, 23.204], [1.727, 7.011, 24.733], [6.984, 9.862, 22.722], [10.478, 5.865, 24.309], [6.901, 9.892, 20.547], [5.165, 3.311, 21.073], [1.734, 3.202, 23.203], [3.48, 5.864, 24.31], [10.366, 8.883, 19.178], [8.731, 1.765, 24.732], [6.984, 4.61, 22.724], [10.328, 10.252, 20.625], [5.121, 5.796, 20.516], [6.417, 6.77, 13.739], [4.399, 3.54, 14.66], [6.739, 3.976, 13.162], [0.166, 6.548, 13.779], [2.399, 5.332, 17.848], [6.707, 1.329, 16.154], [5.066, 6.016, 11.117], [3.147, 4.331, 13.751], [6.258, 4.013, 14.87], [4.042, 4.021, 16.282], [5.478, 6.524, 18.067], [9.222, 2.7, 16.868], [8.74, 7.425, 19.56], [0.604, 1.177, 19.605], [9.484, 8.644, 12.645], [3.87, 0.191, 21.316], [5.87, 9.064, 16.589], [6.309, 7.935, 12.449], [9.199, 3.585, 13.616], [10.318, 5.308, 14.52], [5.122, 3.766, 12.602], [5.159, 7.337, 19.623], [1.29, 5.984, 17.032], [8.804, 7.582, 17.775], [4.23, 1.918, 14.683], [3.984, 5.501, 12.52], [7.548, 5.156, 15.452], [5.38, 8.44, 21.093], [9.49, 4.347, 17.016], [0.079, 8.85, 15.023], [3.797, 3.468, 18.906], [0.052, 3.991, 13.053], [4.154, 1.04, 17.567]]}, "structure_after_r2SCAN": {"cell_angstrom": [10.5, 10.5, 30.0], "elements": "Si O O O O Si Si O O O Si O Si O O Si Si O Si Si O O O O O O O Si O O Si O O O O O O O Si O Si Si O O Si O Si O O O O Si O O O O Si O O O Si O O Si O O Si O O Si Si Si O Hf Hf O O O O O O O O Hf O Hf O O O O O Hf O Hf O Hf O O O O O Hf Hf O O Hf Hf O O O O O Hf Hf O O O O Hf Hf O O O O Hf Hf O O O O Hf Hf O O Hf Hf O Hf Hf O O O Hf O Be V V O O O O O O O O O V O O Be O O Be Be O V Be O O V Be O V O O O O", "tags": "000001011011011100101010101100101100001101100101011011011110000110100100221222121111112221212121122121112212111222111122122112111222222112212211111111111111111111111111111111111", "positions_angstrom": [[2.89, 8.423, 5.837], [7.888, 6.806, 6.185], [8.286, 2.009, 7.164], [9.665, 8.575, 5.689], [4.387, 8.602, 5.262], [3.118, 3.778, 17.398], [6.776, 9.222, 8.719], [4.23, 3.266, 9.932], [8.137, 2.839, 12.788], [8.072, 8.752, 7.855], [0.256, 8.077, 13.531], [10.142, 5.277, 10.694], [1.938, 3.24, 6.904], [7.029, 0.159, 9.295], [8.37, 10.398, 11.311], [9.139, 6.288, 9.888], [1.843, 8.073, 8.378], [3.144, 2.26, 6.425], [9.545, 9.258, 11.134], [1.388, 6.0, 6.379], [6.499, 2.124, 10.578], [4.971, 0.527, 5.672], [1.552, 8.588, 12.639], [1.742, 9.541, 5.48], [7.653, 6.186, 10.509], [8.966, 5.626, 8.374], [9.513, 7.911, 10.118], [6.351, 7.008, 10.935], [0.643, 9.047, 7.837], [0.4, 2.81, 6.6], [0.487, 1.251, 10.132], [2.182, 4.626, 6.141], [3.983, 8.739, 11.717], [7.25, 5.534, 12.842], [7.006, 9.18, 5.427], [5.868, 2.868, 6.116], [1.496, 6.551, 7.91], [10.315, 5.756, 6.082], [2.556, 8.028, 11.533], [6.23, 8.185, 9.829], [8.16, 8.385, 6.26], [6.994, 0.592, 10.841], [1.188, 7.268, 17.392], [10.125, 0.452, 6.209], [8.85, 5.644, 6.75], [2.106, 1.525, 10.116], [0.329, 9.528, 6.299], [2.114, 8.131, 9.97], [4.987, 1.571, 8.176], [10.341, 2.541, 10.904], [2.715, 6.432, 11.936], [9.874, 1.693, 7.181], [0.272, 10.258, 10.726], [5.856, -0.016, 11.786], [2.157, 7.042, 5.402], [8.963, 4.49, 14.678], [5.256, 9.227, 12.584], [1.98, 4.011, 11.034], [7.084, 6.586, 15.106], [5.635, 9.435, 7.592], [4.702, 1.822, 6.583], [6.578, 3.609, 8.478], [3.113, 8.473, 7.454], [0.382, 4.007, 11.419], [8.099, 5.03, 16.926], [1.97, 3.516, 8.489], [2.63, 3.056, 9.887], [10.328, 1.296, 8.666], [8.047, 4.34, 6.286], [5.586, 2.616, 9.305], [7.188, 3.207, 7.008], [5.518, 9.542, 5.978], [3.657, 1.934, 22.768], [10.656, 0.464, 24.161], [8.02, 1.287, 17.551], [7.152, 1.934, 22.773], [5.401, 4.421, 24.538], [5.407, 6.862, 24.589], [5.0, 9.608, 14.088], [5.408, 9.671, 24.534], [0.487, 5.044, 15.947], [6.617, 0.297, 18.69], [8.703, 0.422, 20.414], [1.704, 7.438, 19.403], [1.73, 8.685, 20.946], [0.284, 4.418, 20.432], [10.653, 4.462, 22.581], [10.651, 7.185, 22.776], [10.662, 9.713, 22.577], [1.734, 9.973, 17.197], [1.909, 9.668, 24.532], [3.592, 4.423, 20.504], [3.654, 4.462, 22.583], [7.127, 4.172, 20.346], [10.654, 1.936, 22.775], [6.995, 7.419, 16.944], [3.413, 0.665, 19.926], [3.655, 7.183, 22.778], [8.902, 4.421, 24.537], [10.357, 6.411, 19.97], [7.159, 7.181, 22.77], [2.286, 0.979, 18.228], [10.59, 8.955, 16.885], [8.758, 8.358, 20.888], [1.909, 1.61, 24.585], [3.657, 0.464, 24.16], [5.221, 1.603, 19.299], [8.9, 6.866, 24.596], [2.104, 5.737, 20.439], [4.811, 6.326, 13.642], [8.965, 3.551, 20.915], [3.661, 9.708, 22.578], [7.155, 5.715, 24.165], [8.903, 3.051, 23.063], [6.979, 8.173, 19.012], [2.034, 2.634, 17.14], [3.747, 7.732, 19.144], [10.29, 4.274, 18.457], [7.154, 0.466, 24.164], [8.904, 8.301, 23.061], [5.534, 0.489, 21.007], [1.902, 4.418, 24.537], [8.908, 9.674, 24.529], [7.956, 5.897, 19.685], [5.268, 0.163, 15.843], [1.904, 8.299, 23.061], [6.979, 2.855, 18.875], [1.901, 3.278, 20.914], [9.136, 10.274, 17.232], [5.402, 1.614, 24.591], [5.404, 3.054, 23.063], [5.408, 8.299, 23.062], [1.898, 6.86, 24.591], [7.155, 9.711, 22.58], [10.65, 5.714, 24.166], [7.075, 9.769, 20.414], [5.336, 3.179, 20.929], [1.905, 3.052, 23.061], [3.652, 5.713, 24.168], [10.503, 8.734, 19.069], [8.902, 1.614, 24.59], [7.156, 4.459, 22.582], [10.496, 10.122, 20.498], [5.276, 5.672, 20.358], [6.496, 6.718, 13.672], [4.546, 3.462, 14.547], [6.87, 3.938, 13.091], [0.258, 6.518, 13.716], [2.522, 5.21, 17.74], [6.867, 1.22, 15.997], [5.113, 5.976, 11.076], [3.255, 4.228, 13.621], [6.381, 3.941, 14.8], [4.168, 3.956, 16.16], [5.618, 6.427, 17.916], [9.365, 2.594, 16.662], [8.919, 7.292, 19.423], [0.766, 1.062, 19.5], [9.53, 8.601, 12.595], [4.047, 0.024, 21.182], [6.048, 9.006, 16.493], [6.36, 7.897, 12.412], [9.3, 3.509, 13.552], [10.448, 5.213, 14.369], [5.268, 3.718, 12.53], [5.308, 7.213, 19.482], [1.428, 5.865, 16.901], [8.968, 7.47, 17.642], [4.389, 1.842, 14.576], [4.038, 5.47, 12.482], [7.666, 5.095, 15.376], [5.54, 8.31, 20.953], [9.628, 4.235, 16.869], [0.148, 8.842, 14.935], [3.944, 3.335, 18.771], [0.158, 3.987, 13.027], [4.312, 0.948, 17.467]]}, "run_times": ["melt and quench of 2 cells with the learned potential PET-MAD, 64 runs (177 atoms): 2,160 to 5,797 s each on 4 vCPUs (AMD EPYC, Intel Xeon).", "r²SCAN relaxation, 128 runs (177 atoms): 133 to 955 s each on 16 vCPUs (AMD EPYC, Intel Xeon).", "HSE06 single point, 4 runs (177 atoms): 702 to 1,275 s each on 16 vCPUs (AMD EPYC, Intel Xeon)."]}